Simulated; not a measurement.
{"formula": "CsRbCaH4", "space_group": "I4mm", "property": "relaxed structure and formation energy", "method": {"name": "r²SCAN", "program": "dft", "known_error": "On compounds other than oxides and halides in our tests, it missed measured formation enthalpies by 0.06 eV per atom and volumes by 1.6% on average. Its competing phases and elements may have used any of our builds. Put on one zero, their energies agreed within 0.13 meV per atom in nine of ten, but about one magnetic run in fifty ended in another state."}, "notes": ["A learned potential took the relaxation's first steps, and DFT finished it. No distortion of lower symmetry was looked for, except any that an order of spins or orbitals brings, so the crystal may be unstable against one.", "The hull is built from a list of measured and predicted phases of these elements, in the same method. Most of those were relaxed by a learned potential and then loosely by DFT, which in a few left the potential's cell as it was.", "The formation energy leaves out zero-point energy, which matters with so much hydrogen.", "A label such as H1 counts that element's sites, in the structure's order.", "The formation energy is relative to bcc Cs, bcc Rb, fcc Ca and H₂ molecules.", "Our list of phases has no other structure of this formula, so none was compared.", "The gap in r²SCAN is typically 20 to 30% too narrow, by our tests."], "structure": {"cell": {"a": 4.537, "c": 15.194}, "sites": [["Cs", "2a", 0, 0, 0], ["Rb", "2a", 0, 0, 0.2942], ["Ca", "2a", 0, 0, 0.6501], ["H", "2a", 0, 0, 0.4972], ["H", "2a", 0, 0, 0.8004], ["H", "4b", 0, 0.5, 0.1529]], "relaxed_in": "r²SCAN", "before_relaxation": {"source": "a calculated one from the Alexandria database", "space_group": "I4mm", "cell": {"a": 4.533, "c": 15.121}, "sites": [["Cs", "2a", 0, 0, 0], ["Rb", "2a", 0, 0, 0.2952], ["Ca", "2a", 0, 0, 0.6505], ["H", "2a", 0, 0, 0.4966], ["H", "2a", 0, 0, 0.8014], ["H", "4b", 0, 0.5, 0.153]]}}, "values": {"formation_energy_eV_per_atom": -0.436, "energy_above_hull_meV_per_atom": 6, "cohesive_energy_eV_per_atom": 2.27, "band_gap_eV": 3.56, "gap_is_direct": true, "least_direct_gap_eV": 3.56, "density_g_per_cm3": 2.79, "volume_Å3_per_atom": 22.34, "magnetic_order": "none", "dimensions_of_bonding": 3, "is_polar": true, "nearest_neighbours_Å": {"Ca–H": 2.27, "Cs–H": 3.03, "Rb–H": 3.08}, "neighbours": {"Cs": "9 H (1 at 3.03, 4 at 3.21 and 4 at 3.25 Å)", "Rb": "9 H (1 at 3.08, 4 at 3.12 and 4 at 3.21 Å)", "Ca": "6 H (4 at 2.27, 1 at 2.28 and 1 at 2.32 Å) [CaH₆ octahedron]", "H1": "1 Ca at 2.32 Å, 1 Rb at 3.08 Å and 4 Cs at 3.21 Å", "H2": "1 Ca at 2.28 Å, 1 Cs at 3.03 Å and 4 Rb at 3.21 Å", "H3": "2 Ca at 2.27 Å (178° apart), 2 Rb at 3.12 Å and 2 Cs at 3.25 Å"}, "shortest_distances_of_other_pairs_Å": {"Rb–Ca": 3.88, "Cs–Ca": 3.94}, "lowest_mixture_of_other_formulas": [{"formula": "Cs2CaH4", "space_group": "I4/mmm", "share_of_atoms": 0.5, "formation_energy_eV_per_atom": -0.448, "structure_is_from": "the Materials Project"}, {"formula": "RbH", "space_group": "Fm-3m", "share_of_atoms": 0.286, "formation_energy_eV_per_atom": -0.257, "structure_is_from": "the Materials Project"}, {"formula": "CaH2", "space_group": "Pnma", "share_of_atoms": 0.214, "formation_energy_eV_per_atom": -0.673, "structure_is_from": "the Materials Project"}], "energy_above_that_mixture_meV_per_atom": 6}, "notes_on_the_results": {"notes": ["Through its 6 H, Ca shares corners with 4 Ca (Ca–H–Ca 178°). That count leaves out Cs and Rb.", "No moments survive from a start with parallel spins.", "The band gap is direct, at the zone-boundary point k = (0.5, 0, 0.5). Here k is in the reciprocal axes of the conventional cell."]}, "run_times": {"relaxation_and_ground_state": ["The learned potential PET-MAD, first guess at the structure, which DFT may not use (7 atoms): 11 s on 4 vCPUs (AMD EPYC).", "r²SCAN single point, 2 runs (7 atoms): 8 s (243 k-points) and 14 s (75 k-points, spin-polarised) on 4 vCPUs (Intel Xeon).", "r²SCAN relaxation (7 atoms, 75 k-points, 4 steps): 28 s on 4 vCPUs (Intel Xeon).", "r²SCAN single point with band energies, 2 runs (7 atoms, 75 k-points): 8 s (bands at 18 k-points) and 10 s (bands at 55 k-points) on 4 vCPUs (Intel Xeon).", "Together these used 5.3 vCPU-minutes."]}}